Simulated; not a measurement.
{"formula": "TiCl4", "space_group": "P2_1/c", "property": "relaxed structure and ground state", "method": {"name": "B3LYP", "program": "dft", "in_general": "The crystal is relaxed with density functional theory in a plane-wave PAW code, using B3LYP, a hybrid functional that was fitted to molecules, with a fifth of exact exchange, with spin. DFT starts from a learned potential's guess (PET-MAD or PET-OMat) where that lies near the starting structure, and from the starting structure too where the guess goes far. A few collinear magnetic orders are tried wherever a moment survives, and the relaxation keeps the starting symmetry unless such an order lowers it. All this is at 0 K, for perfectly ordered crystals, without zero-point energy, spin–orbit coupling, a Hubbard U or long-range dispersion forces. Here r²SCAN relaxes each crystal first and searches its magnetic orders. B3LYP then relaxes it again on a coarser k-mesh, and its energy is corrected to the usual mesh by the change that r²SCAN shows between the two. In HSE06, where we tested it, that leaves an error of about 2 meV per atom in an insulator, and up to 20 in a metal. Where both functionals give a crystal no moments and a gap of over 0.15 eV, and r²SCAN shows that the coarser mesh displaces its structure, that is corrected in the same way."}, "caution": "Some of these results are doubtful; see the notes after them.", "structure": {"cell": {"a": 16.236, "b": 10.707, "c": 16.261, "beta": 102.09}, "sites": [["Ti", "4e", 0.239, 0.0517, 0.3367], ["Cl", "4e", 0.1327, 0.0469, 0.2296], ["Cl", "4e", 0.2033, 0.5372, -0.0553], ["Cl", "4e", 0.2748, 0.2547, 0.8674], ["Cl", "4e", 0.3454, 0.548, 0.805]], "relaxed_in": "B3LYP", "starting_structure": "a measured one from the Crystallography Open Database", "before_relaxation": {"space_group": "P2_1/c", "cell": {"a": 9.67, "b": 6.474, "c": 9.682, "beta": 102.17}, "sites": [["Ti", "4e", 0.2491, 0.0767, 0.3667], ["Cl", "4e", 0.0686, 0.0749, 0.1911], ["Cl", "4e", 0.1932, 0.5797, 0.0447], ["Cl", "4e", 0.3102, 0.1077, 0.9235], ["Cl", "4e", 0.4228, 0.5833, 0.8043]]}}, "values": {"volume_Å3_per_atom": 138.21, "density_g_per_cm3": 0.46, "band_gap_eV": 5.33, "least_direct_gap_eV": 5.33, "magnetic_order": "none"}, "measured": ["The calculation began from the structure of COD 2201249 (Dawson et al., Acta Crystallographica E, 2002, doi:10.1107/S1600536802016665)."], "notes_on_the_results": {"notes": ["Relaxed TiCl₄: space group P2_1/c, 20 atoms in the primitive cell, 138.21 Å³ per atom, 0.46 g/cm³", "Neighbours: Ti has 4 Cl at 2.18 Å [TiCl₄ tetrahedron]. Cl1 has 1 Ti at 2.18 Å. Cl2 has 1 Ti at 2.18 Å. Cl3 has 1 Ti at 2.18 Å. Cl4 has 1 Ti at 2.18 Å.", "The strongest bonds, judged by their lengths, form separate TiCl₄ groups, and the shortest contact between those is Cl–Cl at 6.99 Å.", "Formation energy: −1.845 eV per atom, from hcp Ti (space group P6_3/mmc) and Cl₂ molecules.", "Magnetism: no moments.", "r²SCAN had relaxed the crystal to 31.97 Å³ per atom.", "Band gap (B3LYP): 5.33 eV, direct, at the zone-boundary point k = (0.5, 0, 0). On this structure r²SCAN's gap is 4.02 eV, and direct. Here k is in the reciprocal axes of the conventional cell."], "on_the_method": {"caveats": ["Its layers, chains or molecules are all but unbound in this functional, so its volume probably depends on where the relaxation stopped."]}}, "run_times": {"this_calculation": ["r²SCAN single point, 2 runs (20 atoms): 10 s (2 k-points) and 17 s (18 k-points, spin-polarised) on 4 vCPUs (AMD EPYC).", "r²SCAN single point (20 atoms, 18 k-points): 12 s on 16 vCPUs (AMD EPYC).", "r²SCAN relaxation, 2 runs (20 atoms): 9 s (18 k-points, 7 steps) and 9 s (60 k-points, 2 steps) on 16 vCPUs (Intel Xeon).", "B3LYP relaxation, 2 runs (20 atoms): 25 s (2 k-points, 2 steps) and 6.0 min (9 k-points, 19 steps) on 16 vCPUs (AMD EPYC).", "r²SCAN single point with band energies, 2 runs (20 atoms, 9 k-points): 32 s (bands at 35 k-points) and 57 s (bands at 31 k-points) on 16 vCPUs (AMD EPYC).", "B3LYP single point with band energies (20 atoms, 2 k-points, bands at 2 k-points): 34 s on 32 vCPUs (AMD EPYC).", "Together these used 2.6 vCPU-hours."]}}